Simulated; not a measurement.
{"subject": "Diffusion of one Ta adatom on Ru(0001)", "series": ["Adatoms on Ru(0001), in which the adatom changes", "Ta adatoms on metals' close-packed faces, in which the substrate's metal changes"], "substrate": "The cell has Ru₆₄ and one adatom, in 10.79 × 10.79 Å at 60°, and is 21.9 Å high. It was cut from the hcp crystal (a = 2.697 Å in r²SCAN+rVV10, and r²SCAN+rVV10's c/a of 1.577), with close-packed rows along x, and its lowest 32 atoms are held. The clean slab was relaxed in each semilocal method, also from one random shake, which found nothing lower by over 0.02 eV. No other reconstruction was tried, whatever the real face does.", "method": {"r²SCAN+rVV10": "Plane-wave PAW in the DFT code, with a cutoff of 450 eV (the middle of a smooth one), 3 × 3 k-points centred on Γ, Gaussian smearing of 0.15 eV extrapolated to zero, and a dipole correction. Sites and saddles were run without spin, unless a test of each found a lower magnetic state. Each site and saddle is converged to 0.03 eV/Å on DFT's own forces, and each saddle's DFT curvature along its path is negative or nearly zero, unless a doubt says otherwise. Forces had an SCF tolerance of 1e-6 eV an atom, which is looser than the default. Each energy had the default, and the program's search for lower electronic states.", "PBEsol": "Converged in the same way at its own lattice constant (-0.2%), with a cutoff of 420 eV. Its points began at r²SCAN+rVV10's, and it had no search of its own for other sites or paths.", "RPBE": "Converged in the same way at its own lattice constant (+1.4%), with a cutoff of 420 eV. Its points began at r²SCAN+rVV10's, and it had no search of its own for other sites or paths.", "search": "The learned potential PET-MAD-S v1.6.0 and then PET-OMAD-S v1.0.0, corrected to this case's 11 r²SCAN+rVV10 points, proposed the structures. From 6 unlike places it found 2 sites and traced 2 paths between sites, and 1 exchange with one surface atom, of which DFT followed the lowest if it came within about 0.6 eV of the hops. Every energy here is DFT's, but which sites a saddle joins, and the stability of each point in other directions, rest on that corrected potential. An exchange that DFT didn't follow can still end far below the adatom's lowest site.", "left_out": "The energies have no zero-point or thermal part, and no spin–orbit coupling. The cell is neutral, and the surface has no defects but those named."}, "known_errors": ["Against 87 measured barriers on flat faces, mostly of metals, r²SCAN+rVV10's median error is 26% (0.08 eV), more often too high than too low, which misses our mark of 20%. Between cases that share an adatom or a substrate and differ by over 0.1 eV, it has the right order in 169 of 186 pairs, with a mean error of 47% of the mean difference. The measurements have errors too, and those of different laboratories sometimes differ severalfold. On the 67 that all three have, the median errors are 25% in r²SCAN+rVV10, 26% in PBEsol and 19% in RPBE.", "Against 26 measured adsorption energies of metal atoms, nearly all on metals, r²SCAN+rVV10's median error is 26% (0.53 eV; always guessing the measured median gives 15%), and it binds too strongly in 21. That misses our mark of 10%.", "A harder search from other starts, begun on another potential, was made for 24 random cases of this sort. It changed none of 31 barriers by over 0.03 eV, and 2 more had a value in only one of the searches. Rearranged structures are only met by chance, and it met one over 0.1 eV below the usual search's lowest in 1 of those cases. In one its lowest site was 1.6 eV (20%) higher.", "In 15 random cases on flat metals, two more layers with a finer k-mesh and more vacuum changed barriers by a mean of 0.01 eV (2% of their mean size) and at most 0.03 eV, and adsorption energies by a mean of 0.04 eV (1% or less of their mean size) and at most 0.14 eV. In 1 case the larger cell gave no barrier. In one more the two cells' lowest sites were unlike structures, 2.8 eV apart.", "In 11 random cases on flat metals, a wider cell changed barriers by a mean of 0.01 eV (3% of their mean size) and at most 0.07 eV, and adsorption energies by a mean of 0.04 eV (1% of their mean size) and at most 0.11 eV. In one more the two cells' lowest sites were unlike structures, 1.1 eV apart."], "meanings": "An adsorption energy is from the clean slab and the free atom, and is negative where the atom binds. A barrier for hopping is the highest saddle on the lowest route that was found from the adatom's lowest site to a copy of it, less that site's energy. A structure counts as rearranged, and not as a site, if an atom of the slab has left its place, or if the adatom lies over 2 Å below where it would touch the slab from above (by covalent radii).", "energies_eV": {"barrier for hopping, in the easiest direction": {"r²SCAN+rVV10": 0.55, "PBEsol": 0.535, "RPBE": 0.507}, "adsorption energy": {"r²SCAN+rVV10": -8.049, "PBEsol": -8.624, "RPBE": -7.211}}, "agreement_between_methods": ["The barrier for hopping spans 0.043 eV among these 3 methods, or 8% of their mean size.", "The adsorption energy spans 1.413 eV among these 3 methods, or 18% of their mean size.", "They agree on the sign of each energy that more than one of them gives."], "rates_per_second": {"about": "At 25, 100, 250 and 400 °C, for crossing one copy of that saddle from the site that its barrier counts from, by transition-state theory with no tunnelling or recrossing. Every method takes r²SCAN+rVV10's prefactors, which treat the adatom alone, on a held slab, as a quantum harmonic oscillator. The prefactors haven't been checked against measurements, and an error of 0.1 eV in a barrier changes a rate 49-fold at 25 °C and 5.6-fold at 400 °C.", "hopping, in the easiest direction": {"prefactor": "2.1e12, 2.1e12, 2.1e12, 2.1e12 (from vibrations of 2.6, 2.6 and 5.7 THz at the site, and 3.2 and 5.5 THz across the saddle)", "r²SCAN+rVV10": "1.1e3, 7.9e4, 1.1e7, 1.6e8", "PBEsol": "1.9e3, 1.3e5, 1.5e7, 2.1e8", "RPBE": "5.7e3, 3.0e5, 2.7e7, 3.4e8", "fastest_over_slowest": "5.3, 3.8, 2.6, 2.1"}}, "routes_in_r²SCAN+rVV10": {"barrier for hopping, in the easiest direction": "Routes of this height span the whole plane. On the corrected potential one of them has 2 moves, of 1.6 and 1.6 Å, and advances by (-1.4, -2.3) Å."}, "sites_and_saddles_in_r²SCAN+rVV10": {"lowest site": {"place": "an hcp hollow (above an atom of the second layer)", "nearest_neighbours_A": "3 Ru at 2.39", "height_over_the_clean_slab's_outermost_atom_A": 1.79, "most_displaced_atom_of_the_slab": "Ru, by 0.13 Å", "adatom's_Bader_charge_e": 0.88, "adatom's_Hirshfeld_moment_muB": 0.0, "change_in_the_work_function_eV": -0.8, "atoms_around_the_adatom_A": "Ta 0.00 0.00 0.00; Ru 1.44 -0.83 -1.71; Ru 0.00 1.66 -1.71; Ru -1.44 -0.83 -1.71; Ru 2.70 1.56 -1.77; Ru -2.71 1.56 -1.77; Ru 0.00 -3.12 -1.77; Ru 0.00 0.00 -3.87"}, "saddle of the hop": {"energy_over_the_lowest_site_eV": 0.55, "place": "0.2 Å from a bridge", "nearest_neighbours_A": "2 Ru at 2.31, 1 Ru at 2.68", "height_over_the_clean_slab's_outermost_atom_A": 1.79, "most_displaced_atom_of_the_slab": "Ru, by 0.15 Å", "adatom's_Bader_charge_e": 0.85, "adatom's_Hirshfeld_moment_muB": 0.0, "change_in_the_work_function_eV": -0.78, "adatom's_rough_share_of_the_motion_along_the_path": 0.9, "atoms_around_the_adatom_A": "Ta 0.00 0.00 0.00; Ru -0.56 -1.40 -1.75; Ru 0.94 1.19 -1.75; Ru -1.82 1.05 -1.67; Ru 2.23 -1.29 -1.72; Ru -3.19 -1.28 -1.78; Ru -0.48 3.40 -1.78; Ru 0.87 -0.50 -3.86; Ru 3.59 1.06 -1.79; Ru 0.88 -3.64 -1.79"}, "other site 1": {"energy_over_the_lowest_site_eV": 0.459, "place": "an fcc hollow (above no atom of the second layer)", "nearest_neighbours_A": "2 Ru at 2.38, 1 Ru at 2.39", "height_over_the_clean_slab's_outermost_atom_A": 1.82, "most_displaced_atom_of_the_slab": "Ru, by 0.12 Å", "adatom's_Bader_charge_e": 0.89, "adatom's_Hirshfeld_moment_muB": 0.0, "change_in_the_work_function_eV": -0.79, "atoms_around_the_adatom_A": "Ta 0.00 0.00 0.00; Ru 1.42 0.82 -1.73; Ru -1.42 0.82 -1.73; Ru 0.00 -1.64 -1.73; Ru 0.00 3.13 -1.80; Ru 2.71 -1.56 -1.80; Ru -2.71 -1.56 -1.80; Ru 0.00 1.55 -3.90; Ru 1.35 -0.78 -3.90; Ru -1.35 -0.78 -3.90"}}, "clean_surface": {"work_function_eV": {"r²SCAN+rVV10": 5.15, "PBEsol": 5.18, "RPBE": 4.85}, "top_layer's_d_band_centre_from_the_Fermi_level_eV": {"r²SCAN+rVV10": {"Ru": -1.57}}}, "free_atom": {"moment_muB": {"r²SCAN+rVV10": 3.0, "PBEsol": 3.0, "RPBE": 3.0}}, "run_times": ["r²SCAN+rVV10 relaxation of a bulk metal in the DFT code (2 atoms): 12 s on 8 vCPUs (AMD EPYC).", "r²SCAN+rVV10 relaxation of a clean slab (64 atoms): 898 s on 16 vCPUs (AMD EPYC).", "search for sites and paths on the learned potential PET-MAD-S v1.6.0 (65 atoms): 220 s on 8 vCPUs (AMD EPYC).", "r²SCAN+rVV10 single points that steer the search in the DFT code, 2 runs (65 atoms): 257 to 379 s each on 16 vCPUs (Intel Xeon).", "search for sites and paths on the learned potential PET-OMAD-S v1.0.0, corrected to the DFT points so far, 3 runs (65 atoms): 98 to 105 s each on 8 vCPUs (AMD EPYC, Intel Xeon).", "r²SCAN+rVV10 points that settle a minimum, and its search for lower states, in the DFT code, 2 runs (65 atoms): 1,500 to 1,972 s each on 16 vCPUs (Intel Xeon, Intel Xeon 6975P-C).", "r²SCAN+rVV10 points that settle a saddle, and its search for lower states, in the DFT code (65 atoms): 1,755 s on 16 vCPUs (Intel Xeon).", "r²SCAN+rVV10 single point of a clean slab, with the search for lower states, in the DFT code (64 atoms): 752 s on 16 vCPUs (AMD EPYC).", "r²SCAN+rVV10 states of a free atom in the DFT code (1 atoms): 49 s on 8 vCPUs (AMD EPYC).", "r²SCAN+rVV10 single points for the adatom's vibrations in the DFT code, 2 runs (65 atoms): 228 to 334 s each on 16 vCPUs (Intel Xeon).", "PBEsol relaxation of a bulk metal in the DFT code (2 atoms): 8 s on 8 vCPUs (AMD EPYC).", "PBEsol relaxation of a clean slab, 2 runs (64 atoms): 13 to 207 s each on 16 vCPUs (AMD EPYC).", "PBEsol single point of a clean slab, with the search for lower states, in the DFT code (64 atoms): 151 s on 16 vCPUs (AMD EPYC).", "PBEsol states of a free atom in the DFT code (1 atoms): 16 s on 8 vCPUs (AMD EPYC).", "PBEsol points that settle a minimum, and its search for lower states, in the DFT code (65 atoms): 372 s on 16 vCPUs (AMD EPYC 9755).", "PBEsol points that settle a saddle, and its search for lower states, in the DFT code (65 atoms): 483 s on 16 vCPUs (Intel Xeon 6975P-C).", "RPBE relaxation of a bulk metal in the DFT code (2 atoms): 8 s on 8 vCPUs (AMD EPYC).", "RPBE relaxation of a clean slab, 2 runs (64 atoms): 14 to 187 s each on 16 vCPUs (AMD EPYC).", "RPBE single point of a clean slab, with the search for lower states, in the DFT code (64 atoms): 196 s on 16 vCPUs (AMD EPYC).", "RPBE states of a free atom in the DFT code (1 atoms): 17 s on 8 vCPUs (AMD EPYC).", "RPBE points that settle a minimum, and its search for lower states, in the DFT code (65 atoms): 251 s on 16 vCPUs (AMD EPYC).", "RPBE points that settle a saddle, and its search for lower states, in the DFT code (65 atoms): 330 s on 16 vCPUs (Intel Xeon 6975P-C)."]}